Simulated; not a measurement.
{"material": "amorphous SiO₂/largely crystalline HfO₂ with an oxide layer of 50% Lu and 50% Sc", "family": "dipole layers between amorphous silica and largely crystalline hafnia", "design": {"dopant": "Sc", "codopant": "Lu", "share": 50}, "added_cations_1e14_per_cm2": {"Lu": 3.63, "Sc": 3.63}, "method": "Learned potentials made this structure. NEP89 quenched the two films, and PET-MAD relaxed them, and then, with every mass set to 25 u, melted the middle of the stack at 5000 K, held it at 3200 K for 4.5 ps, cooled it to 1400 K in 9 ps and then to 100 K, and relaxed it. r²SCAN at 500 eV (PAW, Γ point, dipole correction) then relaxed it for up to 12 steps, towards 0.12 eV/Å. Atoms tagged 0 stayed where the potentials put them, and those tagged 2 moved as one body. The undoped stacks' and crystalline oxides' values were calculated beforehand in the DFT code, with the same PAW files. A threshold shift is the vacuum step of a blank, which is the same stack with a layer of HfO₂, less this stack's.", "check_against_measurements": "This method missed its check: for six elements, differences between mean shifts were 0.32 V off, where 0.25 was allowed and predicting no change gives 0.44. That supports a large change's direction, and not its size. The other quantities are unchecked. No measured shift was compared for Lu. Measured with Sc alone, in other stacks: −0.05 V for a whole film of its oxide, with fixed charge taken out (Adachi et al., ECS Transactions 11(4), 157, 2007).", "limits": "There is no silicon channel, gate metal or fixed charge, and the layer was put at the interface by hand. The potentials have no explicit long-range electrostatics. PET-MAD's energies favour large dipoles more than r²SCAN's do, so it probably exaggerates differences between layers. The slab's free faces can set its gap. The melt's height is fixed by an assumed volume for each oxide, which the added thickness mostly repeats.", "note": "This is one small glass. Its step scatters from glass to glass by 0.6 to 1.2 V, depending on the layer, so only the mean of many is a prediction. A state's shares are as the DFT code divides it among the atoms, and another division would give other shares.", "zero_of_the_shifts": "The blank only adds HfO₂ to HfO₂, which should shift nothing, yet its vacuum step lies 0.26 ± 0.05 V from that of the stack with no layer, for an unknown cause. So the zero of these shifts is unsure by about that much, and those from the blank were mostly more negative than the measured ones. This layer's mean shift is negative from the blank and positive from the stack with no layer, so the calculation doesn't show which way it moves a threshold.", "threshold_shift_of_all_cells_V": {"mean": -0.151, "standard_error": 0.079, "cells": 128, "mean_from_the_stack_with_no_layer": 0.113}, "r2SCAN": {"vacuum_step_hafnia_less_silica_eV": -2.421, "slab_gap_eV": 1.588, "highest_filled_state_shares": {"O": 0.94, "Si": 0.06, "Hf": 0.0, "Lu": 0.0, "Sc": 0.0}, "lowest_empty_state_shares": {"O": 0.4, "Si": 0.0, "Hf": 0.57, "Lu": 0.0, "Sc": 0.03}, "threshold_shift_V": 1.404, "largest_force_left_eV_per_angstrom": 0.07, "dopants": {"Lu": {"effective_coordination_number": 4.8, "oxygen_bond_angstrom": 2.168, "share_of_its_oxygens_on_Si": 0.59, "share_of_its_oxygens_on_Hf": 0.41}, "Sc": {"effective_coordination_number": 5.17, "oxygen_bond_angstrom": 2.092, "share_of_its_oxygens_on_Si": 0.16, "share_of_its_oxygens_on_Hf": 0.79}}, "Si_O_Si_bridges": 41, "oxygens_on_one_Si": 13, "O_O_bonds": 0}, "structure_from_the_learned_potentials": {"cell_angstrom": [10.5, 10.5, 29.0], "elements": "O Si O O O Si Si Si Si O O Si O O O O Si O O O O O O Si O Si O O O O O Si O O O O Si O O Si O O Si O Si Si O O O Si Si Si Si O Si Si O Si O O O Si Si O O O O O O O O O O Hf O O O Hf Hf Hf O O O Hf O O O O Hf Hf Hf Hf O Hf Hf O O O O O Hf Hf O O O Hf Hf Hf O O O O O O O Hf O O O O O O O Hf O O Hf Hf Hf O O Hf O O O O Hf O O O O O O Hf O Lu O Sc O O Lu Sc Sc O O Sc O Lu O O Lu O O O", "tags": "10011101111111000001100011010111011110101011100001010001110100000111000122221112212121111111212211222121222122221112111221121212211122112211221211111111111111111111", "positions_angstrom": [[2.994, 8.096, 12.191], [4.524, 10.298, 5.821], [1.972, 4.996, 6.367], [3.64, 0.002, 9.97], [1.935, 4.101, 10.74], [3.676, 0.854, 11.336], [3.104, 3.962, 6.937], [9.786, 7.177, 11.987], [6.306, 7.72, 10.158], [1.173, 8.982, 9.842], [0.425, 6.923, 13.067], [10.37, 9.777, 13.414], [3.741, 0.006, 12.717], [5.102, 1.683, 11.235], [4.598, 0.019, 7.459], [3.506, 0.895, 5.158], [0.924, 6.164, 6.832], [7.426, 4.479, 6.214], [9.435, 8.549, 8.531], [0.269, 3.247, 12.589], [7.582, 8.558, 10.637], [1.912, 10.171, 6.762], [0.801, 6.593, 8.401], [9.848, 1.529, 6.165], [0.966, 4.732, 15.362], [7.996, 8.828, 15.226], [3.828, 8.836, 5.597], [7.737, 0.38, 12.125], [4.62, 3.964, 6.27], [2.813, 3.422, 13.301], [3.333, 6.252, 10.529], [0.25, 7.847, 9.305], [3.237, 8.404, 8.115], [4.575, 4.092, 10.582], [5.475, 7.388, 11.488], [4.315, 6.067, 13.246], [2.988, 9.211, 13.342], [7.57, 10.186, 7.414], [2.199, 6.07, 18.807], [2.565, 8.672, 6.641], [9.668, 9.033, 12.01], [9.697, 3.078, 6.572], [5.628, 3.2, 11.345], [6.937, 6.293, 9.639], [3.982, 6.883, 11.868], [2.15, 1.126, 6.041], [9.974, 0.565, 7.478], [9.91, 5.659, 6.448], [6.497, 2.114, 6.801], [3.216, 4.739, 10.0], [7.138, 0.727, 6.23], [8.36, 9.822, 11.145], [8.919, 4.444, 6.92], [8.658, 4.427, 8.538], [4.135, 9.626, 8.744], [7.274, 4.739, 9.36], [5.454, 8.711, 9.216], [1.829, 3.145, 12.075], [6.092, 4.233, 8.416], [1.423, 9.5, 13.706], [2.488, 2.455, 6.936], [8.942, 10.105, 8.296], [6.124, 3.7, 6.873], [1.508, 7.546, 6.158], [8.492, 1.073, 5.386], [7.176, 3.696, 10.723], [8.852, 0.221, 9.848], [10.072, 6.901, 10.464], [3.309, 4.565, 8.402], [6.03, 0.002, 5.285], [0.724, 1.404, 5.308], [2.3, 1.704, 11.418], [3.603, 2.728, 22.024], [5.353, 3.845, 22.306], [0.106, 5.255, 21.824], [5.346, 5.216, 23.775], [5.825, 7.191, 16.877], [7.139, 0.288, 19.511], [6.995, 5.366, 19.671], [7.106, 1.262, 23.415], [7.103, 0.006, 21.833], [5.039, 1.2, 19.079], [1.852, 10.466, 23.787], [5.374, 2.851, 17.929], [7.1, 7.979, 22.016], [5.413, 9.456, 20.206], [0.084, 9.382, 18.124], [1.91, 1.087, 19.276], [1.638, 8.036, 18.424], [3.512, 0.015, 19.712], [0.247, 5.177, 19.684], [2.144, 5.131, 16.901], [3.591, 5.256, 21.824], [8.874, 3.08, 18.188], [8.856, 3.844, 22.309], [8.85, 5.219, 23.776], [1.806, 9.202, 20.219], [8.604, 5.944, 18.204], [8.858, 10.466, 23.785], [5.353, 10.467, 23.789], [5.35, 9.097, 22.316], [5.487, 8.052, 18.649], [3.6, 0.004, 21.832], [3.563, 8.919, 18.341], [0.105, 2.729, 22.026], [3.596, 6.507, 23.409], [1.853, 3.846, 22.312], [0.195, 0.17, 19.704], [0.105, 0.007, 21.828], [0.099, 7.981, 22.019], [5.357, 2.409, 23.835], [1.845, 7.659, 23.839], [7.224, 7.35, 19.603], [5.471, 3.854, 20.062], [5.04, 6.275, 19.409], [3.604, 1.26, 23.415], [6.177, 5.298, 15.02], [8.835, 4.189, 20.1], [7.108, 9.397, 18.169], [1.856, 2.409, 23.842], [5.351, 7.657, 23.837], [0.012, 7.172, 19.409], [0.21, 4.067, 18.027], [7.098, 6.51, 23.405], [7.213, 1.702, 17.895], [7.096, 5.255, 21.82], [4.981, 7.102, 14.999], [8.851, 9.097, 22.312], [0.105, 1.258, 23.416], [9.178, 1.472, 19.387], [8.588, 7.832, 16.454], [8.835, 8.032, 18.548], [7.107, 2.73, 22.022], [8.846, 7.659, 23.836], [8.894, 5.275, 15.056], [8.253, 2.976, 13.768], [1.849, 9.097, 22.312], [3.598, 7.98, 22.025], [3.656, 5.661, 15.782], [1.8, 4.051, 20.29], [1.85, 5.217, 23.786], [8.854, 2.41, 23.842], [8.828, 9.478, 20.142], [0.099, 6.511, 23.409], [5.811, 3.616, 12.875], [8.997, 2.061, 12.059], [3.789, 8.654, 14.633], [7.502, 5.92, 16.462], [6.96, 4.223, 17.863], [7.555, 10.336, 15.474], [4.411, 4.004, 14.458], [3.617, 4.848, 19.746], [7.395, 1.74, 15.607], [9.518, 8.88, 14.504], [5.491, 2.557, 15.926], [10.058, 3.499, 14.685], [3.591, 3.865, 17.868], [10.467, 6.76, 15.058], [6.876, 7.904, 14.528], [10.089, 0.823, 13.374], [7.439, 4.997, 13.387], [8.416, 6.496, 12.407], [1.348, 7.091, 16.653], [9.158, 2.559, 16.265]]}, "structure_after_r2SCAN": {"cell_angstrom": [10.5, 10.5, 29.0], "elements": "O Si O O O Si Si Si Si O O Si O O O O Si O O O O O O Si O Si O O O O O Si O O O O Si O O Si O O Si O Si Si O O O Si Si Si Si O Si Si O Si O O O Si Si O O O O O O O O O O Hf O O O Hf Hf Hf O O O Hf O O O O Hf Hf Hf Hf O Hf Hf O O O O O Hf Hf O O O Hf Hf Hf O O O O O O O Hf O O O O O O O Hf O O Hf Hf Hf O O Hf O O O O Hf O O O O O O Hf O Lu O Sc O O Lu Sc Sc O O Sc O Lu O O Lu O O O", "tags": "10011101111111000001100011010111011110101011100001010001110100000111000122221112212121111111212211222121222122221112111221121212211122112211221211111111111111111111", "positions_angstrom": [[3.1, 8.358, 12.106], [4.524, 10.298, 5.821], [1.972, 4.996, 6.367], [3.652, 0.072, 9.945], [1.908, 4.256, 10.729], [3.608, 1.017, 11.25], [3.104, 3.962, 6.937], [9.786, 7.322, 11.959], [6.317, 7.74, 10.156], [1.163, 8.982, 9.878], [0.427, 7.117, 13.057], [10.339, 9.944, 13.312], [3.693, 0.262, 12.688], [4.994, 1.913, 11.136], [4.598, 0.019, 7.459], [3.506, 0.895, 5.158], [0.924, 6.164, 6.832], [7.426, 4.479, 6.214], [9.435, 8.549, 8.531], [0.208, 3.424, 12.57], [7.53, 8.639, 10.682], [1.912, 10.171, 6.762], [0.801, 6.593, 8.401], [9.848, 1.529, 6.165], [0.926, 5.012, 15.376], [7.939, 9.165, 15.175], [3.828, 8.836, 5.597], [7.69, 0.517, 12.078], [4.62, 3.964, 6.27], [2.741, 3.542, 13.279], [3.207, 6.436, 10.487], [0.26, 7.868, 9.311], [3.237, 8.404, 8.115], [4.573, 4.401, 10.627], [5.494, 7.284, 11.464], [4.139, 6.266, 13.257], [2.964, 9.441, 13.274], [7.57, 10.186, 7.414], [2.145, 6.475, 18.816], [2.565, 8.672, 6.641], [9.632, 9.158, 11.958], [9.697, 3.078, 6.572], [5.56, 3.4, 11.343], [6.983, 6.362, 9.565], [3.924, 7.022, 11.815], [2.15, 1.126, 6.041], [9.974, 0.565, 7.478], [9.91, 5.659, 6.448], [6.497, 2.114, 6.801], [3.173, 4.906, 9.972], [7.138, 0.727, 6.23], [8.309, 9.931, 11.118], [8.919, 4.444, 6.92], [8.658, 4.427, 8.538], [4.135, 9.626, 8.744], [7.274, 4.793, 9.333], [5.432, 8.721, 9.246], [1.764, 3.279, 12.035], [6.092, 4.233, 8.416], [1.384, 9.657, 13.621], [2.488, 2.455, 6.936], [8.942, 10.105, 8.296], [6.124, 3.7, 6.873], [1.508, 7.546, 6.158], [8.492, 1.073, 5.386], [7.136, 3.828, 10.751], [8.8, 0.273, 9.806], [10.026, 6.92, 10.461], [3.309, 4.565, 8.402], [6.03, 0.002, 5.285], [0.724, 1.404, 5.308], [2.214, 1.849, 11.333], [3.548, 3.159, 22.02], [5.298, 4.276, 22.301], [0.052, 5.686, 21.819], [5.292, 5.647, 23.77], [5.731, 7.529, 16.861], [7.072, 0.669, 19.498], [6.938, 5.777, 19.66], [7.051, 1.693, 23.411], [7.049, 0.436, 21.829], [4.964, 1.59, 19.07], [1.797, 10.897, 23.783], [5.316, 3.241, 17.921], [7.046, 8.41, 22.012], [5.354, 9.849, 20.197], [0.023, 9.767, 18.106], [1.851, 1.476, 19.28], [1.573, 8.418, 18.395], [3.45, 0.401, 19.696], [0.191, 5.585, 19.683], [2.072, 5.49, 16.916], [3.537, 5.687, 21.819], [8.819, 3.466, 18.184], [8.802, 4.275, 22.304], [8.795, 5.649, 23.771], [1.748, 9.588, 20.212], [8.524, 6.351, 18.193], [8.804, 10.897, 23.781], [5.299, 10.898, 23.784], [5.296, 9.528, 22.311], [5.425, 8.441, 18.616], [3.546, 0.435, 21.827], [3.5, 9.309, 18.328], [0.051, 3.16, 22.022], [3.542, 6.938, 23.405], [1.799, 4.277, 22.308], [0.14, 0.553, 19.689], [0.05, 0.437, 21.823], [0.045, 8.411, 22.015], [5.302, 2.84, 23.83], [1.791, 8.09, 23.834], [7.162, 7.76, 19.598], [5.423, 4.268, 20.071], [4.984, 6.686, 19.414], [3.55, 1.69, 23.411], [6.109, 5.625, 14.973], [8.779, 4.6, 20.098], [7.04, 9.793, 18.143], [1.801, 2.839, 23.838], [5.297, 8.087, 23.833], [-0.054, 7.57, 19.398], [0.141, 4.472, 18.031], [7.044, 6.94, 23.4], [7.152, 2.097, 17.931], [7.041, 5.686, 21.815], [4.905, 7.391, 14.971], [8.797, 9.528, 22.307], [0.051, 1.688, 23.411], [9.149, 1.874, 19.38], [8.502, 8.188, 16.431], [8.768, 8.423, 18.515], [7.053, 3.161, 22.017], [8.792, 8.09, 23.832], [8.824, 5.541, 15.062], [8.2, 3.178, 13.809], [1.795, 9.528, 22.308], [3.544, 8.41, 22.02], [3.589, 5.974, 15.797], [1.746, 4.469, 20.291], [1.795, 5.648, 23.781], [8.8, 2.84, 23.838], [8.767, 9.876, 20.132], [0.045, 6.942, 23.404], [5.735, 3.781, 12.891], [8.908, 2.236, 12.055], [3.713, 8.929, 14.612], [7.423, 6.271, 16.43], [6.899, 4.615, 17.855], [7.565, 10.69, 15.446], [4.289, 4.297, 14.41], [3.569, 5.251, 19.741], [7.341, 2.096, 15.583], [9.456, 9.125, 14.448], [5.44, 2.927, 15.94], [10.022, 3.796, 14.683], [3.531, 4.244, 17.901], [10.391, 7.043, 15.031], [6.776, 8.264, 14.519], [10.067, 0.986, 13.255], [7.375, 5.2, 13.367], [8.416, 6.697, 12.467], [1.258, 7.434, 16.647], [9.109, 2.901, 16.28]]}, "run_times": ["melt and quench of 2 cells with the learned potential PET-MAD, 64 runs (164 atoms): 2,068 to 5,318 s each on 4 vCPUs (AMD EPYC, Intel Xeon).", "r²SCAN relaxation, 128 runs (164 atoms): 130 to 958 s each on 16 vCPUs (AMD EPYC, Intel Xeon).", "HSE06 single point, 4 runs (164 atoms): 495 to 709 s each on 16 vCPUs (AMD EPYC)."]}